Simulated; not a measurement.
{"formula": "W2Ru5SiB2", "space_group": "P4/mbm", "property": "electric field gradients and quadrupole couplings", "method": {"name": "r²SCAN", "program": "dft", "known_error": "In our tests on 74 crystals, 83 quadrupole couplings of various elements lay typically 10% from the measured ones, and within 25% four times in five, though small ones can be far off."}, "notes": ["The gradients are for atoms at rest. Vzz is the tensor's principal value of largest size. A coupling is the size of eQVzz/h, for the isotope's tabulated quadrupole moment Q (Stone, IAEA, INDC(NDS)-0833, 2021). A site's number counts its element's sites in the structure's order.", "Spin–orbit coupling is left out, which can move the gradients at and beside W. In our tests it moved some heavy elements' by next to nothing, and Bi's in Bi₂Se₃ by over half.", "We haven't compared a gradient at W with measurement, so the known error doesn't cover it."], "caution": "Some of these results are doubtful; see the notes after them.", "values": {"sites": {"W": {"Vzz_1e21_V_per_m2": -24.7, "asymmetry": 0.74}, "Ru1": {"Vzz_1e21_V_per_m2": 4.16, "asymmetry": 0.33, "isotope": "101Ru", "quadrupole_coupling_size_MHz": 46.3, "highest_NQR_line_MHz": 13.6}, "Ru2": {"Vzz_1e21_V_per_m2": 3.13, "asymmetry": 0.42, "isotope": "101Ru", "quadrupole_coupling_size_MHz": 34.8, "highest_NQR_line_MHz": 10.1}, "Si": {"Vzz_1e21_V_per_m2": 2.06, "asymmetry": 0.0}, "B": {"Vzz_1e21_V_per_m2": -0.21, "asymmetry": 0.1, "Vzz_axis": "along c", "isotope": "11B", "quadrupole_coupling_size_MHz": 0.204, "highest_NQR_line_MHz": 0.102}}}, "structure": {"cell": {"a": 9.207, "c": 2.861}, "sites": [["W", "4g", 0.1789, 0.6789, 0], ["Ru", "2c", 0, 0.5, 0.5], ["Ru", "8j", 0.0637, 0.2099, 0.5], ["Si", "2a", 0, 0, 0], ["B", "4g", 0.374, 0.874, 0]], "relaxed_in": "r²SCAN", "starting_structure": "a calculated one from the Alexandria database"}, "ground_state": {"method": "r²SCAN", "program": "dft", "energy_above_hull_meV_per_atom": 0, "magnetic_order": "none"}, "notes_on_the_results": {"notes": ["By Löwdin's projections, B's p orbital along the axis of Vzz holds 0.85 electrons, and the two across it 0.89 each on average. These counts move charge from anions to cations, so they compare only between sites with like neighbours, and to about 0.03 electron. In our tests an imbalance of under 0.2 electron followed the gradient poorly.", "At W, Ru1, Ru2 and Si, a coarser mesh of k-points may change the gradient by up to a quarter, or by 0.04 × 10²¹ V/m² where it is small."]}, "run_times": {"this_property": ["r²SCAN single point with electric field gradients, 2 runs (20 atoms): 10 s (352 k-points) and 13 s (750 k-points) on 16 vCPUs (AMD EPYC).", "r²SCAN single point (20 atoms, 352 k-points): 18 s on 16 vCPUs (AMD EPYC).", "Together these used 11 vCPU-minutes."]}}